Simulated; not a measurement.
{"material": "Bi₂Se₃ on phosphorene", "family": "stacked monolayers of unlike semiconductors", "design": {"first": "phosphorene", "second": "Bi2Se3"}, "what": "The band offsets of one monolayer on another. The barrier for an electron is the second sheet's conduction edge less the first's, and for a hole the first's valence edge less the second's. Where a sheet's two faces are of different elements, the one named last faces the other sheet. A polar sheet's free structure may be given either way up. No sheet's stability was tested. Structures are Cartesian, in Å.", "method": "The programs are VASP 6.6.1 (our patched build r9) and our DFT code, both without spin polarisation. Each free sheet is relaxed in r²SCAN+rVV10 in VASP, within its structure type, after a rough relaxation in PBEsol. Its band edges against the vacuum are from HSE06 in VASP, plus a shift by spin–orbit coupling. Its r²SCAN edges, which are given for comparison, are also VASP's, without the coupling. For phosphorene, the spin–orbit shift is from r²SCAN in VASP. For Bi₂Se₃, the spin–orbit shift is the difference between HSE06's bands with and without the coupling, in our DFT code. That sheet's bands are then interpolated onto a finer k-mesh, with the help of r²SCAN's bands with the coupling, also from our DFT code. A slightly strained common cell gives the spacing, the binding and the dipole that joining makes, which is added to the offsets. The stack is relaxed in r²SCAN+rVV10 in VASP, with no dipole correction, and then in our DFT code, with a dipole correction, to forces of 0.03 eV/Å. Its binding and dipole are from single points in r²SCAN+rVV10 in our DFT code, with a dipole correction and without spin–orbit coupling. The common cell stands for a twisted or incommensurate stack, on which the spacing and binding depend. The sheets' mixing of states and screening of each other are left out, as are excitons, and an alloy is one ordered cell. The check against measurements used only VASP, with spin–orbit shifts from r²SCAN, so the steps in our DFT code are untested against measurement.", "check_against_measurements": {"summary": "No barrier for electrons was scored against a measurement in this family. Five between dichalcogenides of Mo, W or Pt were missed by 0.07 eV on average (Baranowski 2017, Li 2021, Catanzaro 2023, Zhao 2024, Zhang 2025). The one that was found for another sheet, from MoS₂ into BN, is converted from two measurements for holes that disagree (Xing 2020, Huberich 2026), and the calculation is 1.3 eV under their mean. The barrier for holes failed its check, mostly through doubtful measurements that it missed by up to 2.8 eV, as from WSe₂ into SnS₂ (Zribi 2019). It was 0.4 to 0.5 eV too small into BN from three dichalcogenides (Ulstrup 2019, Sushko 2020, Magorrian 2022), and 0.4 too large from MoSe₂ into PbI₂ (Xiao 2020). From WS₂ into GaS it is 0.97 eV, against 0.58 for stoichiometric GaS and 0.92 for a sulphur-poor film (Lu 2021). The least change below is a guess from those misses. No binding energy was checked.", "properties": {"barrier for electrons": {"bar": "unchecked", "least_change_taken_as_resolved": "0.6 eV"}}, "failed": {"barrier for holes": "an error in a change of 1.12 eV, against a bar of 0.35 and 1.07 for predicting no change, mostly through three doubtful measurements among nine"}}, "caution": "Some of these results are doubtful; see the notes after them.", "first": {"name": "phosphorene", "formula": "P", "structure_type": "puckered, like black phosphorus", "edges_against_the_facing_vacuum_eV": {"r2SCAN": {"valence": -5.189, "conduction": -4.121}, "HSE06": {"valence": -5.442, "conduction": -3.887}, "HSE06_with_spin_orbit_shift": {"valence": -5.441, "conduction": -3.887}}, "edges_in_this_cell's_zone": ["0.09 Å⁻¹ from Γ", "Γ"], "gap_eV": 1.554, "least_direct_gap_eV": 1.555, "vacuum_rise_from_far_to_facing_side_eV": 0.0, "before_relaxing": {"symbols": ["P", "P", "P", "P"], "cell": [[3.2956, 0.0, 0.0], [0.0, 4.5368, 0.0], [0.0, 0.0, 16.0972]], "positions": [[0.0, 0.362944, 9.0972], [1.6478, 1.905456, 9.0972], [1.6478, 2.631344, 7.0], [0.0, -0.362944, 7.0]]}, "relaxed": {"symbols": ["P", "P", "P", "P"], "cell": [[3.280529, 0.0, 0.0], [0.0, 4.582374, 0.0], [0.0, 0.0, 16.082284]], "positions": [[0.0, 0.414175, 9.082284], [1.640265, 1.877012, 9.082284], [1.640265, 2.705361, 7.0], [0.0, 4.168199, 7.0]]}}, "second": {"name": "Bi2Se3", "formula": "Bi2Se3", "structure_type": "five planes, like Bi₂Te₃", "edges_against_the_facing_vacuum_eV": {"r2SCAN": {"valence": -6.202, "conduction": -4.97}, "HSE06": {"valence": -6.421, "conduction": -4.964}, "HSE06_with_spin_orbit_shift": {"valence": -6.317, "conduction": -5.525}}, "edges_in_this_cell's_zone": ["0.41 Å⁻¹ from Γ", "Γ"], "gap_eV": 0.792, "least_direct_gap_eV": 1.094, "vacuum_rise_from_far_to_facing_side_eV": -0.0, "before_relaxing": {"symbols": ["Se", "Bi", "Se", "Bi", "Se"], "cell": [[4.23, 0.0, 0.0], [-2.115, 3.663287, 0.0], [0.0, 0.0, 19.64]], "positions": [[0.0, 0.0, 7.0], [0.0, 2.442192, 8.41], [2.115, 1.221096, 9.82], [0.0, 0.0, 11.23], [0.0, 2.442192, 12.64]]}, "relaxed": {"symbols": ["Se", "Bi", "Se", "Bi", "Se"], "cell": [[4.131116, 0.0, 0.0], [-2.065558, 3.577652, 0.0], [0.0, 0.0, 21.00581]], "positions": [[0.0, 0.0, 7.0], [0.0, 2.385101, 8.558279], [2.065558, 1.192551, 10.502905], [-0.0, 0.0, 12.447531], [0.0, 2.385101, 14.00581]]}}, "alignment": "type III, with the conduction edge of Bi₂Se₃ 0.06 eV below the valence edge of phosphorene", "barriers_from_first_into_second_eV": {"electron": -1.619, "hole": 0.857}, "stack": {"principal_strains": [[0.0102, -0.018], [0.0191, -0.0099]], "spacing_A": 3.35, "rigid_binding_meV_per_A2": 16.37, "rise_of_second_sheet_by_the_dipole_eV": 0.019, "before_relaxing": {"symbols": ["P", "P", "P", "P", "P", "P", "P", "P", "P", "P", "P", "P", "P", "P", "P", "P", "P", "P", "P", "P", "P", "P", "P", "P", "P", "P", "P", "P", "P", "P", "P", "P", "Se", "Bi", "Se", "Bi", "Se", "Se", "Bi", "Se", "Bi", "Se", "Se", "Bi", "Se", "Bi", "Se", "Se", "Bi", "Se", "Bi", "Se", "Se", "Bi", "Se", "Bi", "Se", "Se", "Bi", "Se", "Bi", "Se", "Se", "Bi", "Se", "Bi", "Se", "Se", "Bi", "Se", "Bi", "Se"], "cell": [[10.893067, 0.0, 0.0], [-1.819553, 10.951744, 0.0], [0.0, 0.0, 26.436094]], "positions": [[7.757888, 0.997768, 9.082284], [5.631002, 0.3712, 9.082284], [3.442512, 10.580545, 7.0], [4.266338, 8.585008, 7.0], [6.848112, 6.47364, 9.082284], [4.721226, 5.847072, 9.082284], [4.352289, 5.104673, 7.0], [5.176114, 3.109136, 7.0], [4.807177, 2.366736, 9.082284], [2.680291, 1.740168, 9.082284], [2.311354, 0.997769, 7.0], [1.315627, 9.953976, 7.0], [3.897401, 7.842608, 9.082284], [1.770515, 7.21604, 9.082284], [1.401578, 6.473641, 7.0], [2.225403, 4.478104, 7.0], [1.856466, 3.735704, 9.082284], [-0.27042, 3.109136, 9.082284], [10.253711, 2.366737, 7.0], [0.184469, 0.3712, 7.0], [8.889046, 10.580544, 9.082284], [6.76216, 9.953976, 9.082284], [6.393223, 9.211577, 7.0], [7.217049, 7.21604, 7.0], [0.94669, 9.211576, 9.082284], [-1.180196, 8.585008, 9.082284], [9.343934, 7.842609, 7.0], [-0.725308, 5.847072, 7.0], [9.798823, 5.104672, 9.082284], [7.671936, 4.478104, 9.082284], [7.303, 3.735705, 7.0], [8.126825, 1.740168, 7.0], [8.704214, 7.01484, 19.436094], [7.191961, 5.18955, 17.877815], [6.35901, 7.471162, 15.933189], [8.704214, 7.01484, 13.988563], [7.191961, 5.18955, 12.430284], [8.024912, 2.907936, 19.436094], [6.51266, 1.082646, 17.877815], [5.679708, 3.364258, 15.933189], [8.024912, 2.907936, 13.988563], [6.51266, 1.082646, 12.430284], [5.526059, 9.752776, 19.436094], [4.013806, 7.927486, 17.877815], [3.180855, 10.209098, 15.933189], [5.526059, 9.752776, 13.988563], [4.013806, 7.927486, 12.430284], [4.846757, 5.645872, 19.436094], [3.334505, 3.820582, 17.877815], [2.501553, 6.102194, 15.933189], [4.846757, 5.645872, 13.988563], [3.334505, 3.820582, 12.430284], [4.167456, 1.538968, 19.436094], [0.835651, 10.665422, 17.877815], [1.822252, 1.99529, 15.933189], [4.167456, 1.538968, 13.988563], [0.835651, 10.665422, 12.430284], [1.668602, 8.383808, 19.436094], [0.15635, 6.558518, 17.877815], [-0.676602, 8.84013, 15.933189], [1.668602, 8.383808, 13.988563], [0.15635, 6.558518, 12.430284], [0.989301, 4.276904, 19.436094], [10.370116, 2.451614, 17.877815], [9.537165, 4.733226, 15.933189], [0.989301, 4.276904, 13.988563], [10.370116, 2.451614, 12.430284], [0.31, 0.17, 19.436094], [7.871262, 9.296454, 17.877815], [8.857864, 0.626322, 15.933189], [0.31, 0.17, 13.988563], [7.871262, 9.296454, 12.430284]]}, "relaxed": {"symbols": ["P", "P", "P", "P", "P", "P", "P", "P", "P", "P", "P", "P", "P", "P", "P", "P", "P", "P", "P", "P", "P", "P", "P", "P", "P", "P", "P", "P", "P", "P", "P", "P", "Se", "Bi", "Se", "Bi", "Se", "Se", "Bi", "Se", "Bi", "Se", "Se", "Bi", "Se", "Bi", "Se", "Se", "Bi", "Se", "Bi", "Se", "Se", "Bi", "Se", "Bi", "Se", "Se", "Bi", "Se", "Bi", "Se", "Se", "Bi", "Se", "Bi", "Se", "Se", "Bi", "Se", "Bi", "Se"], "cell": [[10.893067, 0.0, 0.0], [-1.819553, 10.951744, 0.0], [0.0, 0.0, 26.47943]], "positions": [[7.751662, 1.016911, 9.12995], [5.643331, 0.348999, 9.137482], [3.429282, 10.609696, 7.028055], [4.288779, 8.58974, 6.985126], [6.844643, 6.487198, 9.142594], [4.730965, 5.856006, 9.150543], [4.343808, 5.120674, 7.059762], [5.174867, 3.094279, 7.054987], [4.797416, 2.378353, 9.15795], [2.685737, 1.732964, 9.158713], [2.296228, 1.017423, 7.058609], [1.327866, 9.951149, 7.03398], [3.901006, 7.888087, 9.083883], [1.803519, 7.212796, 9.133564], [1.389974, 6.488469, 7.046525], [2.241619, 4.47045, 7.043289], [1.822705, 3.752857, 9.131674], [-0.272297, 3.07756, 9.086666], [10.231462, 2.360044, 6.994897], [0.2003, 0.344191, 7.053771], [8.868191, 10.598063, 9.158721], [6.759702, 9.936983, 9.131843], [6.397348, 9.230914, 7.023231], [7.235371, 7.205326, 7.045445], [0.948901, 9.231922, 9.132235], [-1.157441, 8.576771, 9.157724], [9.33634, 7.862146, 7.059772], [-0.713406, 5.841673, 7.052525], [9.779647, 5.099976, 9.136399], [7.674659, 4.44889, 9.11426], [7.278887, 3.741829, 7.017022], [8.124177, 1.716712, 7.021307], [8.703402, 7.06333, 19.452835], [7.194082, 5.209866, 17.902772], [6.35976, 7.472218, 15.966709], [8.711177, 6.990739, 14.029384], [7.190108, 5.140535, 12.494524], [8.025797, 2.9556, 19.449836], [6.512387, 1.102949, 17.90433], [5.680213, 3.362302, 15.977514], [8.02711, 2.880875, 14.042375], [6.510427, 1.037528, 12.489428], [5.525925, 9.796427, 19.450893], [4.014816, 7.949368, 17.900679], [3.183415, 10.207569, 15.968797], [5.527198, 9.727948, 14.037851], [4.013552, 7.869137, 12.493593], [4.848506, 5.692117, 19.448145], [3.334874, 3.843387, 17.905998], [2.496362, 6.098646, 15.968401], [4.842931, 5.61926, 14.047105], [3.343248, 3.768599, 12.476398], [4.166495, 1.584146, 19.451183], [0.836966, 10.688157, 17.904304], [1.820951, 1.998752, 15.965242], [4.160719, 1.516863, 14.034757], [0.83436, 10.621139, 12.47837], [1.669103, 8.430982, 19.449624], [0.156531, 6.58076, 17.907651], [-0.674857, 8.836165, 15.97066], [1.659769, 8.360807, 14.032107], [0.156188, 6.516565, 12.467466], [0.987791, 4.323885, 19.453413], [10.371054, 2.475805, 17.904295], [9.543202, 4.729822, 15.96585], [0.990576, 4.254133, 14.019633], [10.366056, 2.393728, 12.484552], [0.310903, 0.218157, 19.449859], [7.872223, 9.317328, 17.907903], [8.856501, 0.622885, 15.969095], [0.314787, 0.144066, 14.038337], [7.87541, 9.244745, 12.485251]]}}, "notes_on_the_results": {"warnings": ["Whatever its alignment is said to be, the junction has next to no gap, by HSE06's or r²SCAN's edges or at the k-points of the strained stack. Electrons can then cross between the sheets, which the stack's coarse k-mesh counts badly, so the dipole, the barriers and the type of alignment are unreliable."]}, "run_times": ["HSE06 bands of a free sheet in our DFT code, on 12×12 k-points (5 atoms): 28 s on 16 vCPUs (Intel Xeon).", "HSE06 bands of a free sheet with spin–orbit coupling in our DFT code, on 12×12 k-points (5 atoms): 960 s on 16 vCPUs (Intel Xeon).", "r²SCAN bands of a free sheet with spin–orbit coupling in our DFT code, on 24×24 k-points (5 atoms): 79 s on 16 vCPUs (Intel Xeon).", "relaxation in r²SCAN+rVV10, in our DFT code (72 atoms): 34 s on 16 vCPUs (AMD EPYC).", "single point in r²SCAN+rVV10, in our DFT code (72 atoms): 17 s on 16 vCPUs (AMD EPYC).", "single point in r²SCAN+rVV10, in our DFT code, 2 runs (32 to 40 atoms): 9 to 39 s each on 8 vCPUs (AMD EPYC, Intel Xeon)."]}